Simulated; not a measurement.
{"formula": "Ba3As2P4O16", "space_group": "C2/c", "property": "point defect", "of": {"defect": "Se on As's site"}, "method": {"name": "DD-RSH-CAM supercell at one k-point, with the atoms held where r²SCAN left them after a search in PBEsol, and corrected for its size", "program": "VASP 6.6.1, with our DFT code for the band gap and the permittivities, and pydefect 0.10.1 for the correction", "known_error": "Seventeen donors' levels were 0.19 eV from measured ones on average, but the six deeper than 0.1 eV were 0.4 off and the worst 1.7."}, "notes": ["Charges from +1 to −3 were calculated, in a supercell of 100 atoms whose images lie 11.2 Å apart. There, at one mean-value k-point, away from Γ, VASP relaxed 22 defect structures with PBEsol, and then, with r²SCAN, the best at each charge that the defect held. A relaxation stops, often at its first step in the second functional, once it is predicted to gain under 4 meV more in the first or 8 meV in the second, and that gain is counted. One that runs out of steps may have up to 50 meV left. The size correction (after Kumagai and Oba) uses a static permittivity of 7.0 to 10.0 by axis.", "Only the nearest neighbours are listed, so longer bonds may be left out.", "In our tests on nine oxides of Zn, Cd or main-group metals, DD-RSH-CAM's gap was always wider than the measured one, by 0.7 eV on average. So this gap may be too wide, and levels may lie nearer one edge or both than is given.", "The remaining notes are on the crystal's structure and ground state.", "The gap in r²SCAN is typically 20 to 30% too narrow, by our tests."], "caution": "Some of these results are doubtful; see the notes after them.", "values": {"host_band_gap_eV": 8.4, "stable_charges": null, "transition_levels": [{"charges": "+1/-1", "above_valence_band_eV": 4.1, "below_conduction_band_eV": 4.3}, {"charges": "-1/-3", "above_valence_band_eV": null, "below_conduction_band_eV": null}]}, "structure": {"cell": {"a": 20.761, "b": 8.51, "c": 8.934, "beta": 107.73}, "sites": [["Ba", "4e", 0, 0.0321, 0.25], ["Ba", "8f", 0.2125, 0.0695, 0.7742], ["As", "8f", 0.0946, 0.4818, 0.6779], ["P", "8f", 0.1185, 0.2011, 0.0099], ["P", "8f", 0.1413, 0.3057, 0.4436], ["O", "8f", 0.0657, 0.2972, 0.3834], ["O", "8f", 0.0838, 0.07, 0.072], ["O", "8f", 0.0844, 0.3641, 0.0389], ["O", "8f", 0.1027, 0.1924, 0.8319], ["O", "8f", 0.163, 0.381, 0.6169], ["O", "8f", 0.1647, 0.4337, 0.339], ["O", "8f", 0.1823, 0.1588, 0.4561], ["O", "8f", 0.1945, 0.2054, 0.0928]], "relaxed_in": "r²SCAN", "starting_structure": "a guess, made by putting other elements into another crystal's structure, and relaxing or resizing it with learned potentials"}, "ground_state": {"method": "r²SCAN", "program": "our DFT code", "energy_above_hull_meV_per_atom": 0, "magnetic_order": "none"}, "notes_on_the_results": {"notes": ["VASP then ran DD-RSH-CAM on five of the defect's structures and on the perfect cell, with the atoms held. Those are the states that were stable in r²SCAN or might become so, and the hybrid hasn't tested any other charge. The valence-band top is the perfect cell's highest level, moved by r²SCAN's step from its k-point to the true top, and the gap of 8.4 eV is DD-RSH-CAM's by our DFT code. DD-RSH-CAM's share of exact exchange falls from 100% at short range to 34% at long range, which is the inverse of the crystal's electronic permittivity, and is half way between at 0.4 Å.", "The study in r²SCAN has these doubts. At a charge of −3, but for the move of the conduction-band bottom to HSE06's, electrons are bound hardly more deeply than in the perfect crystal, if at all, and may lie on the host. So that charge isn't counted. Whether a charge more negative than −1 is stable isn't known, since that turns on an energy that this method can't give. The hybrid ran only on its structures, so a level beside a charge of −3 isn't settled here either.", "As the Fermi level rises through the gap, the defect's charge seems to go from +1 to −1, then −3. (+1/−1) lies 4.10 eV above the valence-band top and 4.30 eV below the conduction-band bottom. It takes more than one electron at once (negative U), and there the charge 0 lies 0.16 eV higher. (−1/−3) isn't settled, and came out 5.18 eV above the valence-band top and 3.21 eV below the conduction-band bottom. It takes more than one electron at once (negative U), and there the charge −2 lies 0.29 eV higher.", "Counting from the valence-band top, the study from r²SCAN's energies, in HSE06's gap of 6.2 eV, has (+1/−1) at 2.64 eV; (−1/−3) at 3.67 eV. That puts (+1/−1) 3.53 eV and (−1/−3) 2.50 eV below HSE06's conduction-band bottom. Not all of that study's levels are settled.", "At a charge of +1, it has 3 O at 1.73 to 1.80 Å, where As had 3 O at 1.77 to 1.88 Å. At a charge of −1, it has 3 O at 1.80 to 2.11 Å, where As had 3 O at 1.77 to 1.88 Å (of which 2 O are now 3.13 Å away), and lies 0.7 Å off the site, and 6 O atoms have moved 0.8 to 1.0 Å off their sites. At a charge of −3, it has 1 O at 1.85 Å, where As had 3 O at 1.77 to 1.88 Å (of which 2 O are now 3.31 to 3.79 Å away), and lies 1.9 Å off the site.", "At a charge of +1, DD-RSH-CAM leaves a force of 2.4 eV/Å, net of any in the perfect cell, on an atom, so that state might gain up to some tenths of an eV by relaxing."]}, "run_times": {"this_property": ["Our DFT code, r²SCAN DFPT permittivity and Born charges with their ground state (50 atoms, 15 k-points, further k-points of its own for the field's response): 64 s on 16 vCPUs (Intel Xeon).", "Our DFT code, RPA@r²SCAN dielectric matrix at one q-point with its ground state (50 atoms, 1 k-point, 3,136 empty bands, 100 eV screening cutoff): 2.5 min on 16 vCPUs (AMD EPYC).", "Our DFT code, DD-RSH-CAM single point (50 atoms, 9 k-points): 4.7 min on 16 vCPUs (AMD EPYC).", "Our DFT code, DD-RSH-CAM's screened stand-in single point with band energies (50 atoms, 9 k-points, bands at 3 k-points): 8.0 min on 16 vCPUs (Intel Xeon).", "Our DFT code, r²SCAN single point (50 atoms, 15 k-points): 16 s on 16 vCPUs (Intel Xeon).", "Our DFT code, HSE06 single point with band energies (50 atoms, 9 k-points, bands at 3 k-points): 8.6 min on 16 vCPUs (Intel Xeon).", "Our DFT code, r²SCAN single point with band energies (50 atoms, 36 k-points, bands at 4 k-points): 11 s on 16 vCPUs (AMD EPYC).", "Our DFT code, r²SCAN DFPT Γ-point phonons, permittivity and Born charges with their ground state (50 atoms, 15 k-points, further k-points of its own for the field's response): 4.7 min on 16 vCPUs (Intel Xeon).", "pydefect, finite-size charge corrections, 27 runs: 2 to 4 s each on 4 vCPUs (AMD EPYC), summing to 72 s.", "Its runs, timed or not, include those on the perfect crystal, and the semilocal search for the defect's structures."]}}